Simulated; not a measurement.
{"step": "acac* + H2O* → Hacac* + OH*", "abbreviations": {"Hacac": "acetylacetone (enol), C5H8O2", "acac": "acetylacetonate, C5H7O2"}, "face": "Ir(111)", "about": "Part of a network of reactions for the thermal atomic layer deposition of Ir on itself. The slab was cut from the crystal at rev-vdW-DF2's lattice (a = 3.859 Å), and is 11.1 Å thick, with its lowest 67% of atoms held. In rev-vdW-DF2's tests of this slab with Cl, CO and an adatom, a finer k-mesh than the energies' moved an energy of adsorption by up to 0.02 eV (1.0%), a wider cell (where the site was the same) by 0.05 eV (2.3%), and more held layers by 0.06 eV (2.9%), where the percentages are of those energies' mean size.", "method": "Plane-wave PAW DFT in our DFT code. rev-vdW-DF2 made the structures and vibrations, from starts that learned potentials proposed, and r²SCAN+rVV10, optB88-vdW and RPBE are single points on those structures. optB88-vdW is close kin to rev-vdW-DF2, so their agreement shows little, and RPBE has no dispersion, so it binds large fragments too weakly. A star marks what is adsorbed. Each fragment is alone in its cell on a clean face, where a film that grows is crowded and rough. Energies are electronic, with no zero-point energy unless they say so. The slab is Ir96, with its lowest 64 atoms held, in a cell of 1.03 nm² by 30 Å, with a dipole correction. Its k-mesh is 2×2 shifted for structures and 3×3 shifted for energies, which are extrapolated from a Gaussian smearing of 0.2 eV. Each energy had a search for lower electronic states. rev-vdW-DF2's also tested for a magnet, and the other methods have spin only where it found one. Wavenumbers are with the slab held still, so by the reduced mass the stretch of a bond to one of its atoms is too low, by up to about half where that atom is much the lighter. Reactants and products are each at their lowest found, and apart, from runs that aren't among those timed here. Atoms count as bonded within 1.22 times the sum of their covalent radii plus 0.1 Å, and hollows of different stacking aren't told apart.", "search": "The learned potential PET-MAD began 18 scans and 40 guesses with the bonds half made, and refined the lowest, which it also tried at 24 other places. Another learned potential climbed from 32 copies of the lowest tops. DFT tried 3 of the lowest paths, and a lower one may exist. Moves between sites and conformers are taken to be faster than the step. One calculator jumped between all these structures, which is the likely cause of any warning on its trajectory's energy.", "known_errors": ["Against 15 barriers of small molecules on Ru, Rh, Ir and NiAl, derived from measurements (three are those of functionals that match molecular beams, one of them RPBE), the mean absolute error was 0.41 eV (46% of the mean size) in rev-vdW-DF2, 0.50 (55%) in r²SCAN+rVV10, 0.35 (39%) in optB88-vdW and 0.16 (18%) in RPBE. On average rev-vdW-DF2 put the 7 from the gas 0.56 eV (77%) too low, the 5 splittings on the surface 0.29 eV (31%) too low and the 3 recombinations 0.28 eV (22%) too high. In rev-vdW-DF2, 29 differences between them of over 0.2 eV (0.87 on average) were 58% off, and 86% had the right sign. So rev-vdW-DF2 missed our pass mark (0.2 eV and 25%, with differences under 50% off and 85% right in sign). RPBE met it. Trends between faces are barely tested. No measured case had a halogen, a precursor or a large ligand, or was on Mo or a silicide.", "A random 162 steps were searched again on PET-MAD alone, about three times as hard and from another seed. In rev-vdW-DF2 its top was over 0.1 eV lower (about 14% of a typical barrier) in 24, and that much higher in 11. Only 10 of the lower ones were converged saddles that lead to the products, and those were at most 0.5 eV lower.", "As a test of the program alone, VASP made r²SCAN+rVV10 single points on the same structures for 1099 steps of smaller fragments without spin. Its barriers differed from our DFT code's by a mean 0.004 eV (0.6% of their mean size), and by at most 0.03."], "outcome": "The top is a saddle that was converged on DFT's forces, with a negative curvature along its mode. DFT relaxations from its two sides gave the structures before and after it. Those could stop at 0.05 eV/Å, so either may be a shelf and no true minimum.", "top_above_the_reactants_eV": {"rev-vdW-DF2": 0.17, "r²SCAN+rVV10": 0.15, "optB88-vdW": 0.17, "RPBE": 0.34, "range": "0.19 eV, 92% of their mean size (0.02 eV without RPBE)"}, "reaction_energy_eV": {"rev-vdW-DF2": 0.34, "r²SCAN+rVV10": 0.3, "optB88-vdW": 0.35, "RPBE": 0.52, "range": "0.22 eV, 58% of their mean size (0.05 eV without RPBE)", "signs": "agree"}, "rates": {"about": "By transition-state theory, at kT/h over the highest in free energy of the top and the two sides, with no tunnelling, diffusion or count of equivalent paths. Where two fragments meet, a constant is per site, and is to be multiplied by both coverages. The adsorbate's atoms vibrate harmonically on a rigid slab, with imaginary modes and those under 50 cm⁻¹ raised to that, which understates the entropy of what is loosely bound.", "°C": [200, 300, 400], "forward": {"rev-vdW-DF2_zero_point_change_to_the_top_eV": -0.06, "rev-vdW-DF2_prefactor_over_the_top_at_300_°C_per_s": "1.5e+11", "log10_rate_constant_per_s": {"rev-vdW-DF2": [8.0, 8.7, 9.2], "r²SCAN+rVV10": [8.5, 9.1, 9.5], "optB88-vdW": [7.9, 8.6, 9.1], "RPBE": [6.1, 7.1, 7.8], "range": [2.4, 2.0, 1.7], "range_without_RPBE": [0.6, 0.5, 0.4]}}, "backward": "In every method its free energy only falls, so it's at the theory's ceiling of kT/h, about 1e13 per s."}, "in_rev-vdW-DF2": {"apart": {"acac*": "O to 1 Ir (×2); C to 1 Ir (×2)", "H2O*": "O to 1 Ir", "Hacac*": "O to 1 Ir (×2); C to 1 Ir (×2)", "OH*": "O to 2 Ir"}, "along_the_path": {"before": {"eV_against_the_top_on_the_structures_mesh": -0.18, "parting_O15–H16_Å": 1.01, "forming_O6–H16_Å": 1.72, "bonded": "C to 1 Ir (×2); O to 1 Ir (×3)"}, "top": {"eV_against_the_top_on_the_structures_mesh": 0.0, "parting_O15–H16_Å": 1.35, "forming_O6–H16_Å": 1.13, "bonded": "C to 1 Ir (×2); O to 1 Ir (×3)"}, "after": {"eV_against_the_top_on_the_structures_mesh": 0.0, "parting_O15–H16_Å": 1.52, "forming_O6–H16_Å": 1.06, "bonded": "C to 1 Ir (×2); O to 1 Ir (×3)"}}, "at_the_top": {"bonds_to_the_slab_Å": {"C5–Ir(s)": [2.16], "O6–Ir(s)": [2.1], "C7–Ir(s)": [2.14], "O14–Ir(s)": [2.11], "O15–Ir(s)": [2.09]}, "own_bonds_Å": {"C1–C5": 1.52, "C5–O6": 1.46, "C5–C7": 1.54, "C7–C9": 1.47, "C9–C10": 1.5, "C9–O14": 1.26}, "bader_charge_e": -0.7, "bader_charges_e": {"C1": 0.03, "C5": 0.33, "O6": -1.0, "C7": -0.11, "C9": 0.82, "C10": 0.01, "O14": -1.06, "O15": -1.05}, "work_function_eV": {"clean": 5.75, "with_it": 4.3}, "d_band_centre_of_the_bonded_atoms_when_clean_eV": -2.13, "largest_move_of_a_slab_atom_Å": 0.18, "wavenumbers_cm-1": "375i 65 117 128 149 153 176 211 219 258 275 297 338 394 404 437 454 535 562 598 651 766 795 835 920 963 973 997 1000 1051 1079 1116 1192 1272 1313 1337 1343 1401 1414 1415 1426 1531 1572 2896 2940 2954 2994 2998 3028 3062 3649", "structure_Å": "C1 0.00 0.00 3.21; H2 -0.48 0.26 4.17; H3 0.35 -1.04 3.25; H4 0.87 0.66 3.07; C5 -0.98 0.19 2.07; O6 -1.37 1.60 2.04; C7 -2.31 -0.57 2.13; H8 -3.04 -0.01 2.73; C9 -2.19 -1.92 2.71; C10 -2.76 -2.20 4.05; H11 -3.86 -2.15 3.97; H12 -2.46 -1.43 4.78; H13 -2.48 -3.20 4.40; O14 -1.59 -2.86 2.13; O15 -3.77 2.14 2.12; H16 -2.47 1.78 2.24; H17 -4.45 1.65 2.61; Ir(s) -0.11 -0.32 0.16; Ir(s) -1.40 2.03 -0.01; Ir(s) -2.85 -0.46 0.06; Ir(s) -1.41 -2.79 0.03; Ir(s) -4.17 1.99 0.07"}}, "notes": ["In rev-vdW-DF2, r²SCAN+rVV10, optB88-vdW, RPBE the top lies below the reactants or the products, so the barrier is only the rise to the higher of those."], "notes_on_the_results": {"doubts": ["The minimum just after the top lies 0.21 eV below the products apart, so the way back from there is that much higher."]}, "run_times": ["a search for a fragment's poses with the learned potential PET-MAD (110 atoms): 351 s on 16 vCPUs (AMD EPYC).", "a search for a step's saddles with the learned potential PET-MAD (113 atoms): 1,882 s on 16 vCPUs (AMD EPYC).", "rev-vdW-DF2 search for a saddle and its ends in our DFT code, with the learned potential PET-MAD choosing the steps (113 atoms): 1,416 s on 16 vCPUs (AMD EPYC).", "rev-vdW-DF2 relaxation of a slab in our DFT code (96 atoms): 58 s on 16 vCPUs (AMD EPYC).", "rev-vdW-DF2 single point on a slab in our DFT code, with a search for lower electronic states, 3 runs (96 to 113 atoms): 37 to 623 s each on 16 vCPUs (AMD EPYC).", "r²SCAN+rVV10 single point on a slab in our DFT code, with a search for lower electronic states, 2 runs (96 to 113 atoms): 276 to 339 s each on 16 vCPUs (AMD EPYC).", "optB88-vdW single point on a slab in our DFT code, with a search for lower electronic states, 2 runs (96 to 113 atoms): 70 to 100 s each on 16 vCPUs (AMD EPYC).", "RPBE single point on a slab in our DFT code, with a search for lower electronic states, 2 runs (96 to 113 atoms): 52 to 92 s each on 16 vCPUs (AMD EPYC).", "searches for saddles and their ends with a learned potential, and not DFT (113 atoms): 28 s on one shared H100.", "rev-vdW-DF2 force constants of an adsorbate by finite differences in our DFT code, 3 runs (113 atoms): 876 to 1,286 s each on 16 vCPUs (AMD EPYC)."]}